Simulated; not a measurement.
{"formula": "Sr2InGeTe5", "space_group": "Cmc2_1", "property": "Bader charges", "method": {"name": "r²SCAN+rVV10, with Bader's analysis of the density", "program": "our DFT code", "known_error": "In our tests on over 100 crystals, our DFT code's and VASP's mean charges of an element differed by 0.01 e in the median, and by about 0.3 e at most, in perchlorates, where our DFT code's match a calculation with all the electrons."}, "notes": ["Sites are numbered by element in the order of the structure's list, and are given only where an element's atoms differ by 0.05 e or more.", "A Bader charge is not an oxidation state: in a salt it's usually smaller, and in an alloy it also counts how the atoms share the space.", "Our own script averages the atoms' charges, and gives any maximum of the density on a bond between two like atoms of a non-metal or metalloid to those atoms.", "Electrons between the atoms, as in an electride, count as an atom's unless the density has a maximum there.", "The values leave out spin–orbit coupling."], "values": {"mean_charges_e": {"Sr": 1.49, "In": 0.78, "Ge": 0.45, "Te": -0.84}, "charges_of_unlike_sites_e": {"Te1": -0.72, "Te2": -0.73, "Te3": -0.68, "Te4": -1.01, "Te5": -1.06}, "mean_basin_volumes_Å3": {"Sr": 20.7, "In": 22.7, "Ge": 20.9, "Te": 42.1}}, "structure": {"cell": {"a": 4.407, "b": 20.149, "c": 13.308}, "sites": [["Sr", "4a", 0, 0.1093, 0], ["Sr", "4a", 0, 0.124, 0.3731], ["In", "4a", 0, 0.4256, 0.2281], ["Ge", "4a", 0, 0.2304, 0.6559], ["Te", "4a", 0, 0.0504, 0.6076], ["Te", "4a", 0, 0.2751, 0.0112], ["Te", "4a", 0, 0.2958, 0.3131], ["Te", "4a", 0, 0.362, 0.6824], ["Te", "4a", 0, 0.4982, 0.4028]], "relaxed_in": "r²SCAN+rVV10", "starting_structure": "a calculated one from the Alexandria database"}, "ground_state": {"method": "r²SCAN+rVV10", "program": "our DFT code", "energy_above_hull_meV_per_atom": 77, "magnetic_order": "none"}, "run_times": {"this_property": ["Our DFT code, r²SCAN+rVV10 single point with Bader charges (18 atoms, 160 k-points): 63 s on 16 vCPUs (Intel Xeon)."]}}